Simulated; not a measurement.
{"formula": "PdCuZn", "space_group": "I4mm", "property": "Bader charges", "method": {"name": "r²SCAN, with Bader's analysis of the density", "program": "our DFT code", "known_error": "In our tests on over 100 crystals, our DFT code's and VASP's mean charges of an element differed by 0.01 e in the median, and by about 0.3 e at most, in perchlorates, where our DFT code's match a calculation with all the electrons."}, "notes": ["A Bader charge is not an oxidation state: in a salt it's usually smaller, and in an alloy it also counts how the atoms share the space.", "Our own script averages the atoms' charges, and gives any maximum of the density on a bond between two like atoms of a non-metal or metalloid to those atoms.", "Electrons between the atoms, as in an electride, count as an atom's unless the density has a maximum there."], "structure": {"cell": {"a": 2.946, "c": 9.105}, "sites": [["Pd", "2a", 0, 0, 0], ["Cu", "2a", 0, 0, 0.3242], ["Zn", "2a", 0, 0, 0.6712]], "relaxed_in": "r²SCAN", "starting_structure": "a calculated one from the Alexandria database"}, "values": {"mean_charges_e": {"Pd": -0.42, "Cu": 0.05, "Zn": 0.37}, "mean_basin_volumes_Å3": {"Pd": 16.3, "Cu": 11.9, "Zn": 11.4}}, "ground_state": {"method": "r²SCAN", "program": "our DFT code", "energy_above_hull_meV_per_atom": 102, "magnetic_order": "none"}, "run_times": {"this_property": ["Our DFT code, r²SCAN single point with Bader charges (3 atoms, 6,561 k-points): 39 s on 4 vCPUs (Intel Xeon)."]}}